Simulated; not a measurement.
{"formula": "Ta4Mo3Fe", "space_group": "Pmmm", "property": "relaxed structure and formation energy", "method": {"name": "r²SCAN", "program": "dft", "known_error": "On magnetic metals in our tests, it missed measured formation enthalpies by 0.08 eV per atom and volumes by 2% on average. Its competing phases and elements may have used any of our builds. Put on one zero, their energies agreed within 0.13 meV per atom in nine of ten, but about one magnetic run in fifty ended in another state."}, "notes": ["A learned potential took the relaxation's first steps, and DFT finished it. No distortion of lower symmetry was looked for, except any that an order of spins or orbitals brings, so the crystal may be unstable against one.", "The values with spin–orbit coupling rest on a further run, with no atom moved and the spins started along c. All the others leave it out.", "The hull is built from a list of measured and predicted phases of these elements, in the same method. Most of those were relaxed by a learned potential and then loosely by DFT, which in a few left the potential's cell as it was.", "In our tests the cohesive energies of 22 transition metals missed by 0.4 eV per atom on average, and a compound carries its elements' errors in proportion.", "The states at the Fermi level are averaged over about 0.1 eV.", "A label such as Ta1 counts that element's sites, in the structure's order.", "The formation energy is relative to bcc Ta, bcc Mo and ferromagnetic bcc Fe.", "Our list of phases has no other structure of this formula, so none was compared.", "r²SCAN puts the magnetic metals Cr, Fe and Co too low in energy beside many of their compounds, so one that has been made can seem unstable, most of all where that element is among its competing phases. In our tests, the formation energies of CoSb, Co₂P, Zr₂Co, HfCo₂, FeGe, FeSi and Cr₃Si lay about 0.1 to 0.2 eV per atom above measured ones, but those of Pt's alloys with Cr or Fe (CrPt₃, FePt, FePt₃ and Fe₃Pt) lay about as far below.", "r²SCAN can give a metal moments that are too large, or that the real one lacks, and can choose the wrong order."], "structure": {"cell": {"a": 3.198, "b": 4.499, "c": 8.962}, "sites": [["Ta", "1a", 0, 0, 0], ["Ta", "1c", 0, 0, 0.5], ["Ta", "2r", 0, 0.5, 0.2568], ["Mo", "1f", 0.5, 0.5, 0], ["Mo", "2s", 0.5, 0, 0.2557], ["Fe", "1h", 0.5, 0.5, 0.5]], "relaxed_in": "r²SCAN", "before_relaxation": {"source": "a calculated one from the Alexandria database", "space_group": "Pmmm", "cell": {"a": 3.2, "b": 4.52, "c": 9.018}, "sites": [["Ta", "1a", 0, 0, 0], ["Ta", "1c", 0, 0, 0.5], ["Ta", "2r", 0, 0.5, 0.2576], ["Mo", "1f", 0.5, 0.5, 0], ["Mo", "2s", 0.5, 0, 0.2559], ["Fe", "1h", 0.5, 0.5, 0.5]]}}, "values": {"formation_energy_eV_per_atom": -0.143, "energy_above_hull_meV_per_atom": 29, "cohesive_energy_eV_per_atom": 6.82, "band_gap_eV": 0.0, "states_at_fermi_level_per_eV_per_atom": 0.53, "unenhanced_sommerfeld_coefficient_mJ_per_K2_per_mol_of_atoms": 1.25, "density_g_per_cm3": 13.75, "volume_Å3_per_atom": 16.12, "magnetic_order": "antiferromagnetic", "kind_of_order_is_decided_in_this_method": true, "net_moment_μB_per_formula_unit": 0.0, "formation_energy_with_spin_orbit_eV_per_atom": -0.151, "band_gap_with_spin_orbit_eV": 0.0, "states_at_fermi_level_with_spin_orbit_per_eV_per_atom": 0.54, "dimensions_of_bonding": 3, "is_polar": false, "nearest_neighbours_Å": {"Ta–Fe": 2.7, "Ta–Mo": 2.71}, "neighbours": {"Ta1": "8 Mo (4 at 2.76 and 4 at 2.79 Å) and 6 Ta (2 at 3.20 and 4 at 3.22 Å)", "Ta2": "4 Mo at 2.71 Å, 4 Fe at 2.76 Å and 6 Ta (4 at 3.13 and 2 at 3.20 Å)", "Ta3": "2 Fe at 2.70 Å, 6 Mo (4 at 2.76 and 2 at 2.80 Å) and 6 Ta (2 at 3.13, 2 at 3.20 and 2 at 3.22 Å)", "Mo1": "8 Ta (4 at 2.76 and 4 at 2.80 Å) and 6 Mo (2 at 3.20 and 4 at 3.21 Å)", "Mo2": "8 Ta (2 at 2.71, 4 at 2.76 and 2 at 2.79 Å), 2 Fe at 3.14 Å and 4 Mo (2 at 3.20 and 2 at 3.21 Å)", "Fe": "8 Ta (4 at 2.70 and 4 at 2.76 Å), 4 Mo at 3.14 Å and 2 Fe at 3.20 Å"}, "lowest_mixture_of_other_formulas": [{"formula": "TaMo", "space_group": "Pm-3m", "share_of_atoms": 0.679, "formation_energy_eV_per_atom": -0.199, "structure_is_from": "OQMD"}, {"formula": "Ta6Fe7", "space_group": "R-3m", "share_of_atoms": 0.232, "formation_energy_eV_per_atom": -0.094, "structure_is_from": "the Materials Project"}, {"formula": "Ta3Mo2", "space_group": "R-3m", "share_of_atoms": 0.089, "formation_energy_eV_per_atom": -0.177, "structure_is_from": "Alexandria"}], "energy_above_that_mixture_meV_per_atom": 29}, "notes_on_the_results": {"notes": ["The relaxed crystal is itself among the listed phases, one from Alexandria."]}, "run_times": {"relaxation_and_ground_state": ["The learned potential PET-OMat, first guess at the structure, which DFT may not use (8 atoms): 8 s on 4 vCPUs (Intel Xeon).", "r²SCAN single point, 10 runs (8 atoms): from 10 s (324 k-points, light settings) to 25 s (432 k-points, spin-polarised, light settings) on 4 vCPUs (AMD EPYC), summing to 3.1 min.", "r²SCAN single point, 15 runs (spin-polarised): from 13 s (16 atoms, 180 k-points, light settings) to 52 s (16 atoms, 320 k-points) on 16 vCPUs (AMD EPYC), summing to 5.6 min.", "r²SCAN relaxation, 4 runs (spin-polarised): from 14 s (8 atoms, 288 k-points, 5 steps) to 68 s (16 atoms, 320 k-points, 4 steps) on 16 vCPUs (AMD EPYC), summing to 2.7 min.", "r²SCAN single point, 2 runs (8 atoms, spin-polarised, light settings): 43 s (288 k-points) and 56 s (384 k-points) on 4 vCPUs (AMD EPYC).", "r²SCAN single point with band energies (16 atoms, 320 k-points, bands at 186 k-points, spin-polarised): 57 s on 16 vCPUs (AMD EPYC).", "r²SCAN single point with density of states (16 atoms, 70 k-points, 560-point k-mesh for the density of states, spin-polarised): 24 s on 16 vCPUs (AMD EPYC).", "r²SCAN+SOC single point with density of states (16 atoms, 70 k-points, 560-point k-mesh for the density of states): 97 s on 16 vCPUs (AMD EPYC).", "Together these used 3.3 vCPU-hours."]}}